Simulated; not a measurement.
{"formula": "SrSnIrO6", "space_group": "P-31c", "property": "lattice thermal conductivity", "of": {"temperature_K": 300}, "method": {"name": "the phonons' Boltzmann equation with three-phonon, four-phonon and isotope scattering but none by spins, and wave-like tunnelling between branches, on forces from r²SCAN", "program": "The DFT code, phono3py 4.13 and FourPhonon 1.3, with our own scripts for the force constants", "known_error": "In our test of r²SCAN near 300 K on 44 crystals that are bonded in three dimensions, it lay typically 13% above single crystals' measured values and 50% above polycrystals', and one in ten was off by a factor of 2. None of those was a metal or a magnet, or held hydrogen."}, "notes": ["The crystal is taken as perfectly ordered, and any mixing of its elements on one kind of site, as in a solid solution, would usually lower the conductivity, and greatly if their masses differ widely.", "The conductivity is a mean over directions, for the perfect lattice as it is at 0 K, whether or not that survives to this temperature.", "The force constants were fitted to the forces in 40 randomly displaced supercells, with Born charges found by perturbation theory with PBEsol+U, on the crystal as relaxed in that, with a U of 2.5 eV on Ir.", "The strongest bonds set the cubic forces' share, which says little of a loosely held atom.", "The carriers' medians are weighted by the heat that each mode carries, and that of the free path needn't be the product of the other two. These medians follow whichever modes still carry the heat, so more scattering can raise them.", "Branches are counted from the lowest at each wavevector.", "The phonons' mesh has 405 wavevectors, and a listed mode's share of the heat is that of all its equivalent wavevectors together. The modes nearest Γ also stand for the longer waves that the mesh misses, so their shares, and those of the lowest frequencies, depend on the mesh.", "Tunnelling between branches is in the conductivity, and is left out of the shares of the heat and of the medians.", "The heat capacity and the diffusivity too are the vibrations' alone.", "Wavevectors q are in the reciprocal axes of the conventional cell.", "The values leave out spin–orbit coupling.", "The remaining notes are on the crystal's structure and ground state.", "The magnetic orders were compared without spin–orbit coupling, which is strong on Ir, and can change which is lowest.", "r²SCAN can choose the wrong magnetic order, or give one to a crystal that really has none."], "caution": "Some of these results are doubtful; see the notes after them.", "values": {"conductivity_W_per_m_K": 5.5, "conductivity_by_axis_W_per_m_K": {"a": 6.5, "b": 6.5, "c": 3.4}, "isotopically_pure_conductivity_W_per_m_K": 5.5, "conductivity_in_100_nm_grains_W_per_m_K": 3.8, "conductivity_by_axis_within_one_100_nm_grain_W_per_m_K": {"a": 4.5, "b": 4.5, "c": 2.3}, "frequency_below_which_heat_is_carried_in_100_nm_grains_cm-1": {"50%": 64, "90%": 149}, "percent_of_heat_by_the_lowest_three_branches_in_100_nm_grains": 50, "lattice_thermal_diffusivity_mm2_per_s": 2.5, "isochoric_heat_capacity_MJ_per_m3_K": 2.18, "heat_carriers": {"median_free_path_nm": 31, "median_speed_km_per_s": 2.4, "median_lifetime_ps": 13, "percent_of_heat_capacity_that_carries_half_the_heat": 1.4}, "frequency_below_which_heat_is_carried_cm-1": {"50%": 56, "90%": 115}, "percent_of_heat_by_frequency_cm-1": {"0 to 40": 21, "40 to 60": 31, "60 to 80": 23, "80 to 100": 13, "100 to 120": 3, "120 to 140": 1, "140 to 160": 2, "160 to 180": 0, "180 to 200": 1, "over 200": 5}, "percent_of_heat_by_branch": {"1": 15, "2": 18, "3": 26, "4": 9, "5": 12, "6": 9, "7 to 54": 12}, "modes_that_carry_the_most_heat": [{"branch": 3, "at": "q = (1/9, 0, 0)", "equivalent_wavevectors": 6, "frequency_cm-1": 46, "speed_km_per_s": 5.6, "lifetime_ps": 39, "percent_of_heat": 10.3}, {"branch": 3, "at": "q = (1/9, 0, 1/5)", "equivalent_wavevectors": 12, "frequency_cm-1": 51, "speed_km_per_s": 5.0, "lifetime_ps": 16, "percent_of_heat": 5.5}, {"branch": 2, "at": "q = (1/9, 0, 1/5)", "equivalent_wavevectors": 12, "frequency_cm-1": 27, "speed_km_per_s": 2.9, "lifetime_ps": 28, "percent_of_heat": 3.3}, {"branch": 1, "at": "q = (1/9, 0, 1/5)", "equivalent_wavevectors": 12, "frequency_cm-1": 24, "speed_km_per_s": 2.5, "lifetime_ps": 37, "percent_of_heat": 3.1}, {"branch": 3, "at": "q = (0, 0, 1/5)", "equivalent_wavevectors": 2, "frequency_cm-1": 24, "speed_km_per_s": 3.8, "lifetime_ps": 87, "percent_of_heat": 2.9}, {"branch": 5, "at": "q = (1/9, 1/9, 0)", "equivalent_wavevectors": 6, "frequency_cm-1": 77, "speed_km_per_s": 5.2, "lifetime_ps": 15, "percent_of_heat": 2.5}, {"branch": 6, "at": "q = (2/9, −1/9, 1/5)", "equivalent_wavevectors": 6, "frequency_cm-1": 83, "speed_km_per_s": 5.0, "lifetime_ps": 12, "percent_of_heat": 1.6}, {"branch": 6, "at": "q = (2/9, 0, 1/5)", "equivalent_wavevectors": 12, "frequency_cm-1": 89, "speed_km_per_s": 4.2, "lifetime_ps": 8.6, "percent_of_heat": 1.6}], "heat_capacity_weighted_anharmonic_linewidth_percent_of_frequency": 1.4, "cubic_forces_at_classical_thermal_displacements_percent_of_harmonic": 15, "four_phonon_percent_of_heat_carrying_phonons_scattering": 6, "tunnelling_percent_of_conductivity": 3}, "structure": {"cell": {"a": 5.324, "c": 10.636}, "sites": [["Sr", "2b", 0, 0, 0], ["Sn", "2c", "1/3", "2/3", 0.25], ["Ir", "2d", "2/3", "1/3", 0.25], ["O", "12i", 0.0195, 0.3833, 0.6477]], "relaxed_in": "r²SCAN", "starting_structure": "a calculated one from the Alexandria database"}, "ground_state": {"method": "r²SCAN", "program": "dft", "energy_above_hull_meV_per_atom": 29, "magnetic_order": "antiferromagnetic", "kind_of_order_is_decided_in_this_method": false}, "notes_on_the_results": {"notes": ["The forces are those of the antiferromagnetic state that was calculated, at 0 K. Its spins then have less symmetry than the crystal, so the fit averages the force constants over their domains, and misses the harmonic forces by 0.8%. Heat that the spins carry is left out, and so is their scattering of phonons. That scattering would lower the lattice's part, above all where the spins are disordered. In our test at 300 K, MnF₂, MnO and MnTe, and NiO and Fe₂O₃ with a U, came out at 0.7 to 1.4 times their measured conductivities, but Cr₂O₃ at 3.4 times.", "The conductivity would be 7% higher without four-phonon scattering, and 1% higher in the relaxation-time approximation.", "Our own correction for the longest sound waves, which phono3py's mesh samples poorly, gives 12% of the conductivity.", "The grains' walls are taken to scatter every phonon. The conductivity in grains includes 0.19 W/(m K) of tunnelling, which was calculated again with the walls' scattering added to the modes' widths. The values by axis within one grain include tunnelling.", "Tunnelling isn't calculated again for the mean values without four-phonon scattering and with one isotope of each element, but is held at 0.19 W/(m K).", "By the fitted force constants, the lowest optical mode at Γ is 58 cm⁻¹, moving the atoms mostly perpendicular to c, with 47% of its kinetic energy on Ir, 30% on Sn and 23% on O; and the lowest mode of the waves that double the cell, at A, is 38 cm⁻¹, moving the atoms mostly perpendicular to c, with 41% of its kinetic energy on Ir, 26% on Sn, 20% on O and 13% on Sr. Under 40 cm⁻¹ the fit can be off by tens of cm⁻¹, and can hide a weak instability. A mode can be low because its atoms are heavy, so these shares needn't show which atom is held most loosely.", "A separate calculation of its harmonic spectrum, by frozen waves, found no imaginary mode at its own wavevectors.", "The remaining notes are on the crystal's structure and ground state.", "The magnetic order is undecided, since the states that were compared may fill their orbitals differently.", "Without a U, the gap in r²SCAN of a compound with moments on an open d shell can be several times too narrow."]}, "run_times": {"this_property": ["Drawing of randomly displaced supercells: 3 s on 4 vCPUs (AMD EPYC).", "r²SCAN single point, 44 runs (spin-polarised): from 42 s (108 atoms, 6 k-points) to 3.3 min (180 atoms, 9 k-points) on 16 vCPUs, summing to 58 min.", "PBEsol+U single point, 8 runs (36 atoms, spin-polarised): from 10 s (24 k-points) to 25 s (72 k-points) on 16 vCPUs (AMD EPYC), summing to 2.2 min.", "PBEsol+U search for the lowest filling of the orbitals (36 atoms, 4 k-points, spin-polarised, light settings): 11 s on 4 vCPUs (AMD EPYC).", "PBEsol+U relaxation (36 atoms, 32 k-points, spin-polarised, 6 steps): 29 s on 16 vCPUs (AMD EPYC).", "PBEsol+U single point with band energies, 2 runs (36 atoms, 72 k-points, spin-polarised): 44 s (bands at 25 k-points) and 68 s (bands at 94 k-points) on 16 vCPUs.", "PBEsol+U DFPT permittivity and Born charges with their ground state (36 atoms, 72 k-points, further k-points of its own for the field's response, spin-polarised): 4.6 min on 16 vCPUs (AMD EPYC).", "phono3py and FourPhonon, phonon Boltzmann transport with three-phonon scattering and randomly sampled four-phonon processes, after a fit of force constants to given forces (18 atoms, 405 three-phonon q-points): 4.7 min on 16 vCPUs (AMD EPYC).", "Together these used 19 vCPU-hours."]}}